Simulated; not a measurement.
{"formula": "SrCaLaBiO6", "space_group": "Pc", "property": "Bader charges", "method": {"name": "r²SCAN, with Bader's analysis of the density", "program": "our DFT code", "known_error": "In our tests on over 100 crystals, our DFT code's and VASP's mean charges of an element differed by 0.01 e in the median, and by about 0.3 e at most, in perchlorates, where our DFT code's match a calculation with all the electrons."}, "notes": ["A Bader charge is not an oxidation state: in a salt it's usually smaller, and in an alloy it also counts how the atoms share the space.", "Our own script averages the atoms' charges, and gives any maximum of the density on a bond between two like atoms of a non-metal or metalloid to those atoms.", "The values leave out spin–orbit coupling.", "The remaining notes are on the crystal's structure and ground state.", "The gap in r²SCAN is typically 20 to 30% too narrow, by our tests."], "values": {"mean_charges_e": {"Sr": 1.62, "Ca": 1.57, "La": 2.15, "Bi": 2.57, "O": -1.32}, "mean_basin_volumes_Å3": {"Sr": 16.9, "Ca": 11.2, "La": 18.9, "Bi": 12.3, "O": 14.9}}, "structure": {"cell": {"a": 5.848, "b": 6.068, "c": 10.244, "beta": 124.91}, "sites": [["Sr", "2a", 0, 0.2026, 0], ["Ca", "2a", 0.2636, 0.2455, 0.7499], ["La", "2a", 0.5267, 0.3075, 0.497], ["Bi", "2a", 0.7635, 0.2472, 0.2504], ["O", "2a", 0.1213, 0.2057, 0.4868], ["O", "2a", 0.4259, 0.301, 0.013], ["O", "2a", 0.5271, 0.0657, 0.3085], ["O", "2a", 0.632, 0.474, 0.8147], ["O", "2a", 0.8737, 0.0463, 0.6877], ["O", "2a", 0.9993, 0.4439, 0.201]], "relaxed_in": "r²SCAN", "starting_structure": "a calculated one from the Materials Project"}, "ground_state": {"method": "r²SCAN", "program": "our DFT code", "energy_above_hull_meV_per_atom": 0, "magnetic_order": "none"}, "run_times": {"this_property": ["Our DFT code, r²SCAN single point with Bader charges (20 atoms, 140 k-points): 17 s on 16 vCPUs (AMD EPYC)."]}}